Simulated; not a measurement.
{"title": "GeH₄(g) + Cl* → H* + GeH₃Cl(g), at a surface Si atom on Cl-covered Si(001)-2×1, strained by +3.0% in its plane", "sort": "exchange with a surface group", "process": "epitaxy on Si from the vapour, or its doping, pretreatment or contamination", "equation": "GeH₄(g) + Cl* → H* + GeH₃Cl(g)", "surface": "Cl-covered Si(001)-2×1, strained by +3.0% in its plane: rows of dimers, eight to a cell. Each dangling bond bears Cl. The site is a surface Si atom. In the equation, * marks a group on the surface.", "molecules": ["germane"], "series": [{"series": "exchange with a surface group, as the strain changes (reaction: GeH₄(g) + Cl* → H* + GeH₃Cl(g); crystal: Si; face: (001)-2×1; cover of the other sites: Cl; at a surface Si atom)", "what_changes": "the strain", "here": "strained by +3.0% in its plane"}, {"series": "exchange with a surface group, as the reaction changes (crystal: Si; face: (001)-2×1; cover of the other sites: Cl; strain: strained by +3.0% in its plane; at a surface Si atom)", "what_changes": "the reaction", "here": "GeH₄(g) + Cl* → H* + GeH₃Cl(g)"}], "method": {"slab": "The slab has 7 atomic layers, and was built, before its strain, at the bulk's r²SCAN+rVV10 lattice constants. Its lowest two layers are held, as is the underside's ending of H. The top's reconstruction and cover were chosen, and weren't tested against others. For this record DFT relaxed all but the 64 held atoms of the slab's 160 (Si₁₁₂H₃₂Cl₁₆), in a periodic cell of 15.84 by 15.84 Å at 90° (2.51 nm²) that is 27.5 Å high.", "dft": "Plane-wave PAW DFT in our DFT code, with a cutoff of 510 eV (around which the plane waves fade out), the single k-point (0.25, 0.25), Gaussian smearing of 0.02 eV and a dipole correction. Each gas is one molecule in a box, at the same cutoff. Structures were converged on r²SCAN+rVV10's own forces, to 0.03 eV/Å unless a doubt says otherwise, by our optimiser, in which a learned potential only chooses the next point. Each energy is then a single point with a search for lower electronic states, magnetic ones included. The values in HSE06-D3(BJ), rev-vdW-DF2, RPBE and ωB97M-V are such single points on r²SCAN+rVV10's structures, and not those methods' own minima or saddles. RPBE has no dispersion term, so can put a state that dispersion binds, as it does a large adsorbed molecule, far too high.", "search": "Paths were searched with the potential PET-MAD (PET-MAD-S 1.6, learned from r²SCAN without spin), with D3(BJ) added. From 1 choice of reacting atoms it relaxed 112 poses with the bonds half made, tried to climb from 16 of them to saddles, and drove the bonds from 10 other starts, and found 15 paths, repeats included. 4 of the lowest paths were then tried in DFT. The record gives one that runs downhill from the gas if there is one, and otherwise the lowest, preferring those without side reactions. Each saddle has a negative curvature in DFT, and was followed down on both sides. A lower path, or another reaction altogether, may exist. Any barrier between the gas and the path's start wasn't searched for in DFT.", "clusters": "A value “on a cluster” is the slab's in ωB97M-V, plus the named method's less ωB97M-V's on H13ClGeSi4, which is cut from each structure around the reacting atoms, with H on its 9 cut bonds. A gas is its own cluster. Those runs are our DFT code's, all-electron and scalar-relativistic, with the functionals in x2c-TZVPPall with added diffuse functions, and with no counterpoise correction. CCSD(T) is on restricted Hartree–Fock orbitals, with a frozen core and frozen natural orbitals, in x2c-TZVPPall, and MP2 adds the step to x2c-QZVPPall with diffuse functions, without extrapolating. Whatever the cluster leaves out, such as most of a molecule's binding by dispersion, stays the hybrid's. As a test of the cut, the change from r²SCAN+rVV10 to ωB97M-V in the barrier differs by 0.13 eV between cluster and slab, or 9% of that value.", "zero_point_terms": "They are harmonic, from the vibrations of 10 atoms at and around the reacting bonds, with all the others held. Each is for r²SCAN+rVV10's own states, and needn't suit a method whose value is between others.", "warnings": "The optimiser's points go through the program's interface for dynamics, which can warn of a trajectory's energy whenever the search jumps to an unrelated structure. A real change of electronic state at a given structure shows against its single point, and is then listed as a doubt."}, "known_errors": ["This sort of step hasn't been checked against measurements. Where 17 of our saddles' energies from the gas were set against experiments, mostly for small molecules on silicon and metals, r²SCAN+rVV10 was off by 0.38 eV on average (70% of their mean size), and too low in 16. On the same structures the error was 0.30 eV (55%) in rev-vdW-DF2, 0.28 eV (51%) in RPBE.", "In 94 random steps of this kind, a second search with two to four times the tries found a path more than 0.1 eV lower, or one with no barrier, in 6, where barriers averaged 1.0 eV. Six slower ones hadn't ended, and neither search can find a mechanism that wasn't among its routes.", "On our structures, mostly of non-metals, VASP's single points repeated 133 of r²SCAN+rVV10's barriers to 0.008 eV on average (1% of their mean size), and 159 reaction energies to 0.012 eV (1%). A finer k-mesh moved such values by under 0.01 eV on average (under 1%), and by 0.17 eV at most.", "Energies are electronic ones, extrapolated to no smearing, with no zero-point, thermal or entropy terms and no spin–orbit coupling. They hold for this slab and coverage, and the slab's size wasn't varied for this case."], "reacting_bonds": {"site_and_mechanism": "the two bonds swap partners", "bonds_to_form": ["H162–Si11", "Ge161–Cl159"], "bonds_to_break": ["H162–Ge161", "Si11–Cl159"]}, "outcome": "One saddle was found on the path.", "values": [{"quantity": "barrier", "definition": "The energy of the saddle less that of the path's start.", "eV": {"r²SCAN+rVV10": 1.52, "CCSD(T) on a cluster": 1.62, "HSE06-D3(BJ)": 1.46, "rev-vdW-DF2": 1.38, "RPBE": 1.98, "ωB97M-V": 1.51}, "agreement": "The slab's 4 methods with dispersion span 0.14 eV, or 9% of r²SCAN+rVV10's value.", "zero_point_term_to_add_eV": {"r²SCAN+rVV10": 0.0}}, {"quantity": "saddle's energy from the gas", "definition": "The energy of the saddle less that of the reactants apart. It's negative where the saddle lies below the gas's level.", "eV": {"r²SCAN+rVV10": 1.41, "CCSD(T) on a cluster": 1.48, "HSE06-D3(BJ)": 1.29, "rev-vdW-DF2": 1.27, "RPBE": 2.09, "ωB97M-V": 1.37}, "agreement": "The slab's 4 methods with dispersion agree on the sign, and span 0.14 eV, or 10% of r²SCAN+rVV10's value. RPBE, without dispersion, has the same sign as r²SCAN+rVV10.", "zero_point_term_to_add_eV": {"r²SCAN+rVV10": 0.01}}, {"quantity": "reverse barrier", "definition": "The energy of the saddle less that of the path's end.", "eV": {"r²SCAN+rVV10": 1.31, "CCSD(T) on a cluster": 1.53, "HSE06-D3(BJ)": 1.27, "rev-vdW-DF2": 1.16, "RPBE": 1.26, "ωB97M-V": 1.44}, "agreement": "The slab's 4 methods with dispersion span 0.28 eV, or 21% of r²SCAN+rVV10's value.", "zero_point_term_to_add_eV": {"r²SCAN+rVV10": -0.05}}, {"quantity": "largest rise", "definition": "Each method's own largest rise from one state to a later one, between the reactants and the products, among the states that it calculated. In r²SCAN+rVV10 it's from the path's start to the saddle.", "eV": {"r²SCAN+rVV10": 1.52, "CCSD(T) on a cluster": 1.62, "HSE06-D3(BJ)": 1.46, "rev-vdW-DF2": 1.38, "RPBE": 2.09, "ωB97M-V": 1.51}, "agreement": "The slab's 4 methods with dispersion span 0.14 eV, or 9% of r²SCAN+rVV10's value.", "zero_point_term_to_add_eV": {"r²SCAN+rVV10": 0.0}}, {"quantity": "adsorption energy", "definition": "The energy of the path's start less that of the reactants apart. It's negative where the gas binds, before it reacts. Only places near the reacting sites were searched.", "eV": {"r²SCAN+rVV10": -0.11, "CCSD(T) on a cluster": -0.14, "HSE06-D3(BJ)": -0.16, "rev-vdW-DF2": -0.11, "RPBE": 0.11, "ωB97M-V": -0.14}, "agreement": "The slab's 4 methods with dispersion agree on the sign, and span 0.05 eV, or 45% of r²SCAN+rVV10's value. RPBE, without dispersion, has the opposite sign to r²SCAN+rVV10.", "zero_point_term_to_add_eV": {"r²SCAN+rVV10": 0.01}}, {"quantity": "reaction energy", "definition": "The energy of the products apart less that of the reactants apart. It's negative where the step releases energy. The surface after was relaxed from this path's end, and may not be in its lowest form.", "eV": {"r²SCAN+rVV10": 0.27, "CCSD(T) on a cluster": 0.26, "HSE06-D3(BJ)": 0.29, "rev-vdW-DF2": 0.27, "RPBE": 0.08, "ωB97M-V": 0.26}, "agreement": "The slab's 4 methods with dispersion agree on the sign, and span 0.03 eV, or 11% of r²SCAN+rVV10's value. RPBE, without dispersion, has the same sign as r²SCAN+rVV10.", "zero_point_term_to_add_eV": {"r²SCAN+rVV10": 0.03}}, {"quantity": "reaction energy before anything leaves", "definition": "The energy of the path's end less that of the reactants apart.", "eV": {"r²SCAN+rVV10": 0.1, "CCSD(T) on a cluster": -0.05, "HSE06-D3(BJ)": 0.03, "rev-vdW-DF2": 0.11, "RPBE": 0.83, "ωB97M-V": -0.07}, "agreement": "The slab's 4 methods with dispersion disagree on the sign, and span 0.18 eV. RPBE, without dispersion, has the same sign as r²SCAN+rVV10. CCSD(T) on a cluster has the opposite sign to r²SCAN+rVV10.", "zero_point_term_to_add_eV": {"r²SCAN+rVV10": 0.06}}, {"quantity": "desorption energy of what leaves", "definition": "The energy of the products apart less that of the path's end. It includes the surface's relaxation afterwards, and no barrier to it was searched for.", "eV": {"r²SCAN+rVV10": 0.17, "CCSD(T) on a cluster": 0.3, "HSE06-D3(BJ)": 0.26, "rev-vdW-DF2": 0.15, "RPBE": -0.75, "ωB97M-V": 0.33}, "agreement": "The slab's 4 methods with dispersion agree on the sign, and span 0.18 eV, or 106% of r²SCAN+rVV10's value. RPBE, without dispersion, has the opposite sign to r²SCAN+rVV10.", "zero_point_term_to_add_eV": {"r²SCAN+rVV10": -0.03}}], "rate_constants": {"about": "log₁₀ of rates in s⁻¹ over one saddle at one site, by harmonic transition-state theory. Each takes its method's energies, and r²SCAN+rVV10's quantum vibrations of the atoms that the zero-point terms cover, with those under 50 cm⁻¹ raised to that. The spread is that of the methods with dispersion. It isn't the whole error, since tunnelling, other paths, anharmonic motion and the other atoms' entropy are left out. None is given where a barrier is too low for the theory, or from a molecule that the method binds by under 3kT. They haven't been checked against measurements, and aren't rates of growth or etching.", "tables": [{"of": "From the gas over the saddle. It's for a free site and an ideal gas at 1 Torr, and holds while adsorbed molecules mostly desorb again. None is given where they would mostly fill the site.", "rates": [{"celsius": 400, "log10_per_second": {"r²SCAN+rVV10": -7.9, "CCSD(T) on a cluster": -8.4, "HSE06-D3(BJ)": -7.0, "rev-vdW-DF2": -6.9, "RPBE": -13.0, "ωB97M-V": -7.6}, "spread_in_decades": 1.5}, {"celsius": 600, "log10_per_second": {"r²SCAN+rVV10": -5.3, "CCSD(T) on a cluster": -5.7, "HSE06-D3(BJ)": -4.6, "rev-vdW-DF2": -4.5, "RPBE": -9.2, "ωB97M-V": -5.0}, "spread_in_decades": 1.2}, {"celsius": 800, "log10_per_second": {"r²SCAN+rVV10": -3.6, "CCSD(T) on a cluster": -3.9, "HSE06-D3(BJ)": -3.0, "rev-vdW-DF2": -3.0, "RPBE": -6.8, "ωB97M-V": -3.4}, "spread_in_decades": 0.9}, {"celsius": 1000, "log10_per_second": {"r²SCAN+rVV10": -2.4, "CCSD(T) on a cluster": -2.7, "HSE06-D3(BJ)": -2.0, "rev-vdW-DF2": -1.9, "RPBE": -5.1, "ωB97M-V": -2.3}, "spread_in_decades": 0.8}]}, {"of": "Backwards from the path's end over the saddle. The molecule can desorb instead, so this doesn't rank gases by how readily they react.", "rates": [{"celsius": 400, "log10_per_second": {"r²SCAN+rVV10": null, "CCSD(T) on a cluster": 1.7, "HSE06-D3(BJ)": 3.7, "rev-vdW-DF2": null, "RPBE": null, "ωB97M-V": 2.4}}, {"celsius": 600, "log10_per_second": {"r²SCAN+rVV10": null, "CCSD(T) on a cluster": 4.3, "HSE06-D3(BJ)": 5.8, "rev-vdW-DF2": null, "RPBE": null, "ωB97M-V": 4.8}}, {"celsius": 800, "log10_per_second": {"r²SCAN+rVV10": null, "CCSD(T) on a cluster": null, "HSE06-D3(BJ)": null, "rev-vdW-DF2": null, "RPBE": null, "ωB97M-V": 6.3}}]}]}, "states": {"about": "All of these are r²SCAN+rVV10's, unless a key names another method. An atom's number is its place in the cell, and a bonded neighbour is any atom within about 1.3 times the sum of the covalent radii, which at a saddle can be a mere contact. Energies count from the surface before the step, with any arriving gas far away. An imaginary wavenumber is from DFT's curvature along a direction that the optimiser's model gave, so its size is a lower limit. Stiff vibrations are the harmonic ones above 1300 cm⁻¹, of the atoms around the reacting bonds alone. Bader's charges are left out where their basins were doubtful, and on a slab with covalent bonds between like atoms, where their signs can mislead. Löwdin's are on another scale, and are too positive by the electrons that their orbitals miss, as their mean shows. A slab's gap and edges are those of the whole thin slab at its k-points, surface states and underside included, so they aren't the material's own. Those points omit Γ, so they can overstate even the slab's gap, and serve only to compare states. Where a molecule has no bound empty level, its LUMO is a state of its box. The dipole is the whole cell's, and is positive where its positive end is on top.", "in_order": [{"state": "the surface before the step", "is": "a minimum", "lengths_Å": {"Si11–Cl159": 2.06}, "bonded_neighbours_Å": {"Si11": "Cl159 2.06, Si27 2.39, Si23 2.39, Si12 2.44", "Cl159": "Si11 2.06"}, "loewdin_charges_e": {"Si11": 0.37, "Cl159": -0.2, "mean of all atoms": 0.04}, "gap_eV": {"r²SCAN+rVV10": 1.49, "HSE06-D3(BJ)": 1.96}, "band_edges_from_the_vacuum_eV": {"r²SCAN+rVV10": {"highest_filled": -6.39, "lowest_empty": -4.89}, "HSE06-D3(BJ)": {"highest_filled": -6.72, "lowest_empty": -4.77}}, "dipole_e_Å": -1.3}, {"state": "the arriving gas", "is": "a molecule of GeH₄", "lengths_Å": {"H162–Ge161": 1.52}, "stiff_vibrations_per_cm": [2165, 2175, 2176, 2176], "bonded_neighbours_Å": {"Ge161": "H162 1.52, H165 1.52, H164 1.52, H163 1.52", "H162": "Ge161 1.52"}, "loewdin_charges_e": {"Ge161": 0.39, "H162": -0.04, "mean of all atoms": 0.04}, "homo_lumo_gap_eV": {"r²SCAN+rVV10": 8.5, "HSE06-D3(BJ)": 8.66}}, {"state": "the path's start", "is": "a minimum", "energy_eV": -0.11, "lengths_Å": {"H162–Si11": 4.25, "Ge161–Cl159": 4.03, "H162–Ge161": 1.52, "Si11–Cl159": 2.06}, "stiff_vibrations_per_cm": [2160, 2168, 2170, 2207], "bonded_neighbours_Å": {"Si11": "Cl159 2.06, Si23 2.39, Si27 2.39, Si12 2.44", "Cl159": "Si11 2.06", "Ge161": "H162 1.52, H163 1.52, H165 1.52, H164 1.52", "H162": "Ge161 1.52"}, "loewdin_charges_e": {"Si11": 0.37, "Cl159": -0.2, "Ge161": 0.37, "H162": -0.05, "mean of all atoms": 0.04}, "gap_eV": {"r²SCAN+rVV10": 1.49, "HSE06-D3(BJ)": 1.96}, "dipole_e_Å": -1.32}, {"state": "the saddle", "is": "a saddle", "energy_eV": 1.41, "lengths_Å": {"H162–Si11": 1.58, "Ge161–Cl159": 2.65, "H162–Ge161": 1.82, "Si11–Cl159": 2.63}, "angles_deg": {"Ge161–H162–Si11": 143, "Cl159–Si11–H162": 73, "H162–Ge161–Cl159": 69, "Si11–Cl159–Ge161": 75}, "imaginary_wavenumber_per_cm": 244, "stiff_vibrations_per_cm": [1746, 2111, 2193, 2232], "bonded_neighbours_Å": {"Si11": "H162 1.58, Si27 2.37, Si23 2.37, Si12 2.46, Cl159 2.63", "Cl159": "Si11 2.63, Ge161 2.65", "Ge161": "H165 1.51, H164 1.51, H163 1.53, H162 1.82, Cl159 2.65", "H162": "Si11 1.58, Ge161 1.82"}, "loewdin_charges_e": {"Si11": 0.31, "Cl159": -0.42, "Ge161": 0.64, "H162": -0.1, "mean of all atoms": 0.04}, "gap_eV": {"r²SCAN+rVV10": 1.47, "HSE06-D3(BJ)": 1.93}, "dipole_e_Å": -0.88}, {"state": "the path's end", "is": "a minimum", "energy_eV": 0.1, "lengths_Å": {"H162–Si11": 1.49, "Ge161–Cl159": 2.18, "H162–Ge161": 3.16, "Si11–Cl159": 3.47}, "stiff_vibrations_per_cm": [2175, 2191, 2201, 2202], "bonded_neighbours_Å": {"Si11": "H162 1.49, Si27 2.39, Si23 2.39, Si12 2.41", "Cl159": "Ge161 2.18", "Ge161": "H164 1.52, H165 1.52, H163 1.52, Cl159 2.18", "H162": "Si11 1.49"}, "loewdin_charges_e": {"Si11": 0.17, "Cl159": -0.27, "Ge161": 0.62, "H162": -0.05, "mean of all atoms": 0.04}, "gap_eV": {"r²SCAN+rVV10": 1.51, "HSE06-D3(BJ)": 1.97}, "dipole_e_Å": -0.85}, {"state": "the surface after the step", "is": "a minimum", "lengths_Å": {"H162–Si11": 1.49}, "stiff_vibrations_per_cm": [2182], "bonded_neighbours_Å": {"Si11": "H162 1.49, Si27 2.39, Si23 2.39, Si12 2.43", "H162": "Si11 1.49"}, "loewdin_charges_e": {"Si11": 0.15, "H162": -0.02, "mean of all atoms": 0.04}, "gap_eV": {"r²SCAN+rVV10": 1.5, "HSE06-D3(BJ)": 1.97}, "band_edges_from_the_vacuum_eV": {"r²SCAN+rVV10": {"highest_filled": -6.35, "lowest_empty": -4.85}, "HSE06-D3(BJ)": {"highest_filled": -6.69, "lowest_empty": -4.72}}, "dipole_e_Å": -1.25}, {"state": "the leaving gas", "is": "a molecule of GeH₃Cl", "lengths_Å": {"Ge161–Cl159": 2.15}, "stiff_vibrations_per_cm": [2167, 2183, 2184], "bonded_neighbours_Å": {"Cl159": "Ge161 2.15", "Ge161": "H163 1.52, H164 1.52, H165 1.52, Cl159 2.15"}, "loewdin_charges_e": {"Cl159": -0.29, "Ge161": 0.65, "mean of all atoms": 0.05}, "homo_lumo_gap_eV": {"r²SCAN+rVV10": 6.65, "HSE06-D3(BJ)": 7.32}}]}, "structures": {"about": "Positions in Å of the reacting groups and the atoms that hold them, with the vacuum along +z. The slab is periodic in its plane, so two bonded atoms may be printed a cell apart. The minima and saddles are r²SCAN+rVV10's.", "the path's start": "Si11 8.68 7.91 14.77; Si12 11.12 7.91 14.77; Si23 8.03 5.94 13.59; Si27 8.04 9.90 13.60; Cl159 8.00 7.89 16.72; Ge161 9.85 9.75 19.77; H162 9.92 9.97 18.28; H163 11.04 10.43 20.44; H164 8.57 10.35 20.32; H165 9.89 8.26 20.07", "the saddle": "Si11 8.66 7.93 14.69; Si12 11.11 7.92 14.72; Si23 8.05 5.92 13.58; Si27 8.05 9.91 13.56; Cl159 6.15 7.87 15.48; Ge161 7.56 8.15 17.71; H162 8.66 8.03 16.27; H163 8.88 8.64 18.32; H164 6.47 9.17 17.96; H165 7.28 6.70 18.01", "the path's end": "Si11 8.74 7.90 14.79; Si12 11.15 7.91 14.74; Si23 8.05 5.95 13.60; Si27 8.06 9.89 13.66; Cl159 6.02 9.58 16.15; Ge161 6.29 9.08 18.25; H162 8.38 7.84 16.23; H163 7.64 9.67 18.63; H164 5.13 9.74 18.97; H165 6.27 7.57 18.32"}, "run_times": ["relaxations with the learned potential PET-MAD and D3(BJ) (160 atoms): 25 s on 8 vCPUs (AMD EPYC).", "search for the step's paths with the learned potential PET-MAD and D3(BJ) (165 atoms): 2,442 s on 16 vCPUs (AMD EPYC).", "r²SCAN+rVV10 relaxation in our DFT code, with the learned potential PET-MAD choosing the steps, 3 runs (160 to 165 atoms): 66 to 74 s each on 16 vCPUs (AMD EPYC).", "r²SCAN+rVV10 single point in our DFT code, with a search for lower electronic states, 6 runs (160 to 165 atoms): 160 to 393 s each on 16 vCPUs (AMD EPYC, Intel Xeon).", "r²SCAN+rVV10 relaxation of a molecule in our DFT code, with the learned potential PET-MAD choosing the steps, 2 runs (5 atoms): 18 to 76 s each on 8 vCPUs (AMD EPYC, Intel Xeon).", "r²SCAN+rVV10 single point of a molecule in our DFT code, with a search for lower electronic states, 2 runs (5 atoms): 19 to 63 s each on 8 vCPUs (AMD EPYC, Intel Xeon).", "r²SCAN+rVV10 search for saddles and their ends in our DFT code, with the learned potential PET-MAD choosing the steps (165 atoms): 1,044 s on 16 vCPUs (AMD EPYC).", "rev-vdW-DF2 single point of a molecule in our DFT code, with a search for lower electronic states, 2 runs (5 atoms): 11 to 29 s each on 8 vCPUs (AMD EPYC, AMD EPYC 9755).", "RPBE single point of a molecule in our DFT code, with a search for lower electronic states, 2 runs (5 atoms): 6 to 15 s each on 8 vCPUs (AMD EPYC, Intel Xeon).", "HSE06-D3(BJ) single point of a molecule in our DFT code, with a search for lower electronic states, 2 runs (5 atoms): 16 to 35 s each on 8 vCPUs (AMD EPYC, Intel Xeon).", "ωB97M-V single point of a molecule in our DFT code, with a search for lower electronic states, 2 runs (5 atoms): 36 to 98 s each on 8 vCPUs (AMD EPYC, Intel Xeon).", "rev-vdW-DF2 single point in our DFT code, with a search for lower electronic states (160 atoms): 76 s on 16 vCPUs (AMD EPYC).", "RPBE single point in our DFT code, with a search for lower electronic states (160 atoms): 60 s on 16 vCPUs (AMD EPYC).", "HSE06-D3(BJ) single point in our DFT code, with a search for lower electronic states (160 atoms): 24 s on one H200.", "ωB97M-V single point in our DFT code, with a search for lower electronic states (160 atoms): 84 s on one H200.", "rev-vdW-DF2 single points on 4 structures in our DFT code, with a search for lower electronic states (165 atoms): 1,203 s on 16 vCPUs (AMD EPYC).", "RPBE single points on 4 structures in our DFT code, with a search for lower electronic states (165 atoms): 418 s on 16 vCPUs (AMD EPYC).", "HSE06-D3(BJ) single points on 4 structures in our DFT code, with a search for lower electronic states (165 atoms): 3,978 s on 16 vCPUs (Intel Xeon).", "a run of our DFT code that needed more memory (160 atoms): 1,904 s on 16 vCPUs (AMD EPYC 9755).", "ωB97M-V single points on 4 structures in our DFT code, with a search for lower electronic states (165 atoms): 14,990 s on 32 vCPUs (Intel Xeon).", "r²SCAN+rVV10 force constants by finite differences in our DFT code, 5 runs (160 to 165 atoms): 849 to 1,206 s each on 16 vCPUs (AMD EPYC, Intel Xeon).", "r²SCAN+rVV10 force constants by finite differences in our DFT code, 2 runs (5 atoms): 53 to 120 s each on 8 vCPUs (AMD EPYC, Intel Xeon).", "single points of a molecule or a capped cluster in HSE06-D3(BJ), ωB97M-V, r²SCAN+rVV10, in a triple-zeta basis, in our DFT code, 7 runs (5 to 19 atoms): 4 to 31 s each on 8 vCPUs (AMD EPYC, Intel Xeon).", "CCSD(T) of a molecule or a capped cluster in a triple-zeta basis, with MP2 in a quadruple-zeta one, in our DFT code, 4 runs (5 to 14 atoms): 5 to 127 s each on 8 vCPUs (AMD EPYC, Intel Xeon).", "CCSD(T) of a molecule or a capped cluster in a triple-zeta basis, with MP2 in a quadruple-zeta one, in our DFT code, 3 runs (19 atoms): 51 to 134 s each on 16 vCPUs (AMD EPYC, Intel Xeon)."]}